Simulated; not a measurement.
{"formula": "U2SeS", "space_group": "R-3m", "property": "orbital make-up of the electronic states", "method": {"name": "r²SCAN, with Löwdin's projections of the states", "program": "our DFT code", "known_error": "In our tests on 61 crystals, our DFT code and VASP agreed within 0.05 eV on a centre and 1 point on a share nine times in ten, but another choice of orbitals often changes a share by 10 to 60% of itself, and typically moves a centre by 0.1 eV, or by 0.3 for an early metal's d and 0.7 for a metal's p."}, "notes": ["Our DFT code projects the states on free atoms' orbitals, made orthogonal by Löwdin's method, and our own script averages over energy, so counts and shares are approximate.", "A shell's centre is the mean energy of the middle 80% of its filled states, over all its element's atoms, and its marks are the means around their 10% and 90% points. Its count includes its share of the bonds, so a formally empty shell has one too.", "Energies are from the Fermi level, and states are counted down to −12 eV, or −17 for U 6d, Se 4p and S 3p. A shell may have gaps between its marks, so its centre is a mean and needn't be a level. Weight in a distant band can pull a mark far out, and the centre too.", "In reality the 5f states of U are much changed by spin–orbit coupling and by correlation, which are left out, so their figures are only a rough guide.", "Densities of states are of both spins, and are converged to about 5%, except beside narrow peaks and in dips. Those at the Fermi level are averaged over about 0.1 eV, so beside a steep edge they take in its tail.", "The rest of the states lies in shells that aren't named, such as most elements' outer s, or in no orbital, as between the atoms. Most metals' empty p shells aren't projected on, so their neighbours' counts and shares take in part of that weight.", "The d shell of U is wide enough to take in part of the neighbours' states, so its weight in the filled states and at the Fermi level can be too high.", "These states are calculated without spin–orbit coupling, which would split Se 4p.", "The remaining notes are on the crystal's structure and ground state.", "A partly filled 5f shell has several states in r²SCAN, and a calculation can end in one that is up to 0.1 eV per atom above the lowest, with another gap and another ranking of the magnetic orders. In our tests, r²SCAN's volumes for metals with moments on uranium ran from 4% too small to 7% too large.", "DFT can miss strong correlation in the 5f bands of uranium, so the real states at the Fermi level may be quite different.", "r²SCAN can give a metal moments that are too large, or that the real one lacks, and can choose the wrong order."], "caution": "The crystal's structure or ground state is in some doubt; see the notes after the results.", "values": {"filled_shells": {"U 6d": {"electrons_per_atom": 2.4, "centre_eV": null, "lower_mark_eV": null, "upper_mark_eV": -0.5}, "U 5f": {"electrons_per_atom": 3.1, "centre_eV": -0.56, "lower_mark_eV": -2.3, "upper_mark_eV": -0.2}, "Se 4p": {"electrons_per_atom": 4.2, "centre_eV": -4.52, "lower_mark_eV": -5.9, "upper_mark_eV": -3.8}, "S 3p": {"electrons_per_atom": 4.2, "centre_eV": -5.09, "lower_mark_eV": -6.1, "upper_mark_eV": -4.1}}, "states_at_the_fermi_level_per_eV_per_atom": 0.57, "mean_states_per_eV_per_atom_in_ranges_from_the_fermi_level": {"−1.5 to 0 eV": 1.27, "−0.3 to 0 eV": 1.2, "0 to 0.3 eV": 0.51, "0 to 1.5 eV": 1.39}, "shares_at_the_fermi_level_percent": {"U 5f": 67, "U 6d": 26, "S 3p": 2, "Se 4p": 2, "the rest": 3}, "states_at_the_fermi_level_per_eV_per_atom_of_its_element": {"U 6d": 0.3, "U 5f": 0.77, "Se 4p": 0.036, "S 3p": 0.039}}, "structure": {"cell": {"a": 3.962, "c": 20.914}, "sites": [["U", "6c", 0, 0, 0.2439], ["Se", "3a", 0, 0, 0], ["S", "3b", 0, 0, 0.5]], "relaxed_in": "r²SCAN", "starting_structure": "a calculated one from the Alexandria database"}, "ground_state": {"method": "r²SCAN", "program": "our DFT code", "energy_above_hull_meV_per_atom": 4, "magnetic_order": "antiferromagnetic"}, "notes_on_the_results": {"notes": ["Part of U 6d lies far down, among the s bands, which pull its lower mark down to −11.0 eV, and can pull its centre too, which comes out at −3.71 eV, so neither is given as a value.", "Within 1.5 eV of the Fermi level the density of states, per eV and atom and averaged over about 0.1 eV, is highest (3.21) at −0.50 eV. It stays above half of that from −0.78 to −0.23 eV. Within 1.5 eV of the Fermi level it is lowest (0.26) at the lower end of that range.", "The remaining notes are on the crystal's structure and ground state.", "Learned potentials relaxed some other structures of this formula and put them higher, and DFT didn't calculate them, so one may still be lower.", "The ground state's moments on uranium are the spins alone, without the orbital moments that spin–orbit coupling brings. The real moments on uranium, and their order, may be quite different, and in many such metals they vanish.", "A distortion to a lower symmetry strains the crystal by up to 0.5%, which is averaged out in the structure that is given."]}, "run_times": {"this_property": ["Our DFT code, r²SCAN single point with density of states (8 atoms, 270 k-points, 1,700-point k-mesh for the density of states, spin-polarised): 7.2 min on 16 vCPUs (Intel Xeon)."]}}